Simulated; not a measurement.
{"formula": "Co4RuGa5", "space_group": "P4/mmm", "property": "orbital make-up of the electronic states", "method": {"name": "r²SCAN, with Löwdin's projections of the states", "program": "our DFT code", "known_error": "In our tests on 61 crystals, our DFT code and VASP agreed within 0.05 eV on a centre and 1 point on a share nine times in ten, but another choice of orbitals often changes a share by 10 to 60% of itself, and typically moves a centre by 0.1 eV, or by 0.3 for an early metal's d and 0.7 for a metal's p."}, "notes": ["Our DFT code projects the states on free atoms' orbitals, made orthogonal by Löwdin's method, and our own script averages over energy, so counts and shares are approximate.", "A shell's centre is the mean energy of the middle 80% of its filled states, over all its element's atoms, and its marks are the means around their 10% and 90% points. Its count includes its share of the bonds, so a formally empty shell has one too.", "Energies are from the Fermi level, and states are counted down to −12 eV, or −17 for Ga 4s and Ga 4p. A shell may have gaps between its marks, so its centre is a mean and needn't be a level. Weight in a distant band can pull a mark far out, and the centre too.", "Densities of states are of both spins, and are converged to about 5%, except beside narrow peaks and in dips. Those at the Fermi level are averaged over about 0.1 eV, so beside a steep edge they take in its tail.", "The rest of the states lies in shells that aren't named, such as most elements' outer s, or in no orbital, as between the atoms. Most metals' empty p shells aren't projected on, so their neighbours' counts and shares take in part of that weight.", "The remaining notes are on the crystal's structure and ground state.", "r²SCAN puts the magnetic metals Cr, Fe and Co too low in energy beside many of their compounds, so one that has been made can seem unstable, most of all where that element is among its competing phases.", "r²SCAN can give a metal moments that are too large, or that the real one lacks, and can choose the wrong order."], "caution": "The crystal's structure or ground state is in some doubt; see the notes after the results.", "values": {"filled_shells": {"Co 3d": {"electrons_per_atom": 8.0, "centre_eV": -1.95, "lower_mark_eV": -4.0, "upper_mark_eV": -0.8}, "Ru 4d": {"electrons_per_atom": 7.5, "centre_eV": -2.29, "lower_mark_eV": -5.4, "upper_mark_eV": -0.5}, "Ga 4s": {"electrons_per_atom": 1.0, "centre_eV": -7.83, "lower_mark_eV": -10.8, "upper_mark_eV": -4.6}, "Ga 4p": {"electrons_per_atom": 2.3, "centre_eV": -4.61, "lower_mark_eV": -9.1, "upper_mark_eV": -1.6}}, "states_at_the_fermi_level_per_eV_per_atom": 0.26, "mean_states_per_eV_per_atom_in_ranges_from_the_fermi_level": {"−1.5 to 0 eV": 1.13, "−0.3 to 0 eV": 0.33, "0 to 0.3 eV": 0.32, "0 to 1.5 eV": 0.46}, "shares_at_the_fermi_level_percent": {"Co 3d": 50, "Ru 4d": 27, "Ga 4p": 15, "Ga 4s": 1, "the rest": 6}, "states_at_the_fermi_level_per_eV_per_atom_of_its_element": {"Co 3d": 0.32, "Ru 4d": 0.7, "Ga 4s": 0.006, "Ga 4p": 0.079}}, "structure": {"cell": {"a": 2.912, "c": 14.257}, "sites": [["Co", "2g", 0, 0, 0.2072], ["Co", "2g", 0, 0, 0.4023], ["Ru", "1a", 0, 0, 0], ["Ga", "1d", 0.5, 0.5, 0.5], ["Ga", "2h", 0.5, 0.5, 0.1065], ["Ga", "2h", 0.5, 0.5, 0.3033]], "relaxed_in": "r²SCAN", "starting_structure": "a calculated one from the Alexandria database"}, "ground_state": {"method": "r²SCAN", "program": "our DFT code", "energy_above_hull_meV_per_atom": 34, "magnetic_order": "antiferromagnetic"}, "notes_on_the_results": {"notes": ["Within 1.5 eV of the Fermi level the density of states, per eV and atom and averaged over about 0.1 eV, is highest (2.03) at −1.40 eV. It stays above half of that from −2.23 to −0.73 eV, which reaches beyond those 1.5 eV. Within 1.5 eV of the Fermi level it is lowest (0.26) at the Fermi level.", "The remaining notes are on the crystal's structure and ground state.", "In its magnetic order, a distortion strains the crystal by up to 1.5%, which is averaged out in the structure that is given."]}, "run_times": {"this_property": ["Our DFT code, r²SCAN single point with density of states (20 atoms, 216 k-points, 1,320-point k-mesh for the density of states, spin-polarised): 3.2 min on 16 vCPUs (AMD EPYC)."]}}